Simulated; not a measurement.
{"series": "Ions by the loss of O from Ru(O)X2, in the gas", "what_changes": "the ligand X", "about": "These values are gathered from the members' own records, and the series may have further members that aren't given here. A pair of members is compared in the methods that have both. The methods disagree on it if two put it in opposite orders, each by more than any stated margin, and it's otherwise too close to tell if one is within that margin. Signs are counted likewise. A percentage is null where the mean size is within the margin. Agreement between methods doesn't show that they're right.", "quantities": [{"quantity": "the threshold at 0 K of dissociative attachment, with the electron on what is lost, in eV", "methods_and_checks": ["A threshold is the least energy that an electron has to bring for the parts at rest, with no barrier or resonance calculated, and a negative one means that the step gives out energy. Single points in PySCF, in a triple-zeta basis with diffuse functions (quadruple zeta for CCSD(T)), on ωB97X-D3(BJ) structures, with a shared spin–orbit shift and, unless the value is vertical, zero-point energy. A member may never have been made. Each ion has the lowest form that any start reached. Other isomers weren't searched for, and may lie lower. Thresholds of attachment aren't checked against measurements."], "members": [{"member": "e⁻ + Ru(O)H2 → RuH2 + O⁻ (X = H)", "note": "ωB97M-V is 0.39 eV from CCSD(T) for this value, so the main value is unsure.", "ωB97M-V": 3.36, "PBE0-D3(BJ)": 3.57, "r²SCAN-D4": 4.01, "B2GP-PLYP-D3(BJ)": 3.93, "CCSD(T)": 3.75}, {"member": "e⁻ + RuOF2 → RuF2 + O⁻ (X = F)", "note": "ωB97M-V is 0.36 eV from CCSD(T) for this value, so the main value is unsure. CCSD(T) is unsure, since its triples move it by 0.93 eV for this value.", "ωB97M-V": 2.52, "PBE0-D3(BJ)": 2.55, "r²SCAN-D4": 2.97, "B2GP-PLYP-D3(BJ)": 3.06, "CCSD(T)": 2.88}, {"member": "e⁻ + RuOCl2 → RuCl2 + O⁻ (X = Cl)", "note": "The methods disagree on the spin of RuOCl2: the triplet is lower in r²SCAN-D4, by up to 0.03 eV. The relaxed RuOCl2 is taken as the singlet in every method. ωB97M-V is 0.41 eV from CCSD(T) for this value, so the main value is unsure. Its own record has more doubts.", "ωB97M-V": 2.57, "PBE0-D3(BJ)": 2.68, "r²SCAN-D4": 3.11, "B2GP-PLYP-D3(BJ)": 3.33, "CCSD(T)": 2.98}, {"member": "e⁻ + RuOBr2 → RuBr2 + O⁻ (X = Br)", "note": "The methods disagree on the spin of RuOBr2: the triplet is lower in r²SCAN-D4, by up to 0.03 eV. The relaxed RuOBr2 is taken as the singlet in every method. ωB97M-V is 0.44 eV from CCSD(T) for this value, so the main value is unsure. Its own record has more doubts.", "ωB97M-V": 2.62, "PBE0-D3(BJ)": 2.74, "r²SCAN-D4": 3.17, "B2GP-PLYP-D3(BJ)": 3.46, "CCSD(T)": 3.06}, {"member": "e⁻ + RuOI2 → RuI2 + O⁻ (X = I)", "note": "The methods disagree on the spin of RuOI2: the triplet is lower in r²SCAN-D4, by up to 0.02 eV. The relaxed RuOI2 is taken as the singlet in every method. ωB97M-V is 0.54 eV from CCSD(T) for this value, so the main value is unsure. Its own record has more doubts.", "ωB97M-V": 2.71, "PBE0-D3(BJ)": 2.85, "r²SCAN-D4": 3.27, "B2GP-PLYP-D3(BJ)": 3.65, "CCSD(T)": 3.25}, {"member": "e⁻ + RuO(OH)2 → Ru(OH)2 + O⁻ (X = OH, hydroxo)", "note": "The methods disagree on the spin of RuO(OH)2: the singlet is lower in ωB97M-V, by up to 0.05 eV. The relaxed RuO(OH)2 is taken as the triplet in every method. CCSD(T) is unsure, since its triples move it by 0.72 eV for this value.", "ωB97M-V": 3.01, "PBE0-D3(BJ)": 3.22, "r²SCAN-D4": 3.66, "B2GP-PLYP-D3(BJ)": 3.53, "CCSD(T)": 3.32}], "agreement": {"margin": 0.05, "all methods": {"on_each_member's_sign": {"agree": 6, "disagree": 0}, "on_each_pair's_order": {"agree": 12, "disagree": 1, "too_close_to_tell": 2}}, "PBE0-D3(BJ) against ωB97M-V": {"on_each_member's_sign": {"agree": 6, "disagree": 0}, "on_each_pair's_order": {"agree": 13, "disagree": 0, "too_close_to_tell": 2}, "mean_difference": 0.137, "mean_absolute_difference_as_percent_of_the_mean_size": 4.9, "mean_absolute_difference_in_changes_between_members_as_percent_of_their_mean_size": 21.7}, "r²SCAN-D4 against ωB97M-V": {"on_each_member's_sign": {"agree": 6, "disagree": 0}, "on_each_pair's_order": {"agree": 13, "disagree": 0, "too_close_to_tell": 2}, "mean_difference": 0.567, "mean_absolute_difference_as_percent_of_the_mean_size": 20.3, "mean_absolute_difference_in_changes_between_members_as_percent_of_their_mean_size": 23.9}, "B2GP-PLYP-D3(BJ) against ωB97M-V": {"on_each_member's_sign": {"agree": 6, "disagree": 0}, "on_each_pair's_order": {"agree": 12, "disagree": 1, "too_close_to_tell": 2}, "mean_difference": 0.695, "mean_absolute_difference_as_percent_of_the_mean_size": 24.8, "mean_absolute_difference_in_changes_between_members_as_percent_of_their_mean_size": 56.9}, "CCSD(T) against ωB97M-V": {"on_each_member's_sign": {"agree": 6, "disagree": 0}, "on_each_pair's_order": {"agree": 13, "disagree": 0, "too_close_to_tell": 2}, "mean_difference": 0.408, "mean_absolute_difference_as_percent_of_the_mean_size": 14.6, "mean_absolute_difference_in_changes_between_members_as_percent_of_their_mean_size": 25.1}}}, {"quantity": "the threshold at 0 K of dissociative ionisation, in eV", "methods_and_checks": ["A threshold is the least energy that an electron has to bring for the parts at rest, with no barrier or resonance calculated, and a negative one means that the step gives out energy. Single points in PySCF, in a triple-zeta basis with diffuse functions (quadruple zeta for CCSD(T)), on ωB97X-D3(BJ) structures, with a shared spin–orbit shift and, unless the value is vertical, zero-point energy. A member may never have been made. Each ion has the lowest form that any start reached. Other isomers weren't searched for, and may lie lower. The check that follows covers only the members that are marked as within it. On 16 measured thresholds of dissociative ionisation (of halomethanes, three hydrides and three carbonyls), ωB97M-V is off by a mean of 0.25 eV (2.1%), which passes the limit of 3% that was set beforehand, as do its trends."], "members": [{"member": "e⁻ + Ru(O)H2 → RuH2⁺ (rearranged) + O + 2 e⁻ (X = H)", "note": "RuH2⁺ has 1 new H–H contact at a bonding distance (0.82 Å). So this value isn't comparable with an intact ion's. ωB97M-V is 0.41 eV from CCSD(T) for this value, so the main value is unsure. CCSD(T) is unsure, since its triples move it by 0.94 eV for this value.", "ωB97M-V": 12.15, "PBE0-D3(BJ)": 12.39, "r²SCAN-D4": 13.19, "B2GP-PLYP-D3(BJ)": 12.65, "CCSD(T)": 12.56}, {"member": "e⁻ + RuOF2 → RuF2⁺ + O + 2 e⁻ (X = F)", "note": "ωB97M-V is 0.48 eV from CCSD(T) for this value, so the main value is unsure. CCSD(T) is unsure, since its triples move it by 0.90 eV for this value.", "ωB97M-V": 14.28, "PBE0-D3(BJ)": 14.23, "r²SCAN-D4": 14.68, "B2GP-PLYP-D3(BJ)": 14.84, "CCSD(T)": 14.76}, {"member": "e⁻ + RuOCl2 → RuCl2⁺ + O + 2 e⁻ (X = Cl)", "note": "The methods disagree on the spin of RuOCl2: the triplet is lower in r²SCAN-D4, by up to 0.03 eV. The relaxed RuOCl2 is taken as the singlet in every method. CCSD(T) is unsure, since its triples move it by 0.72 eV for this value. Its own record has more doubts.", "ωB97M-V": 13.82, "PBE0-D3(BJ)": 13.7, "r²SCAN-D4": 14.03, "B2GP-PLYP-D3(BJ)": 14.35, "CCSD(T)": 14.15}, {"member": "e⁻ + RuOBr2 → RuBr2⁺ + O + 2 e⁻ (X = Br)", "note": "The methods disagree on the spin of RuOBr2: the triplet is lower in r²SCAN-D4, by up to 0.03 eV. The relaxed RuOBr2 is taken as the singlet in every method. The methods disagree on the spin of RuBr2⁺: the sextet is lower in r²SCAN-D4, by up to 0.02 eV. The relaxed RuBr2⁺ is taken as the quartet in every method. Its own record has more doubts.", "ωB97M-V": 13.5, "PBE0-D3(BJ)": 13.36, "r²SCAN-D4": 13.69, "B2GP-PLYP-D3(BJ)": 14.04, "CCSD(T)": 13.79}, {"member": "e⁻ + RuOI2 → RuI2⁺ + O + 2 e⁻ (X = I)", "note": "The methods disagree on the spin of RuOI2: the triplet is lower in r²SCAN-D4, by up to 0.02 eV. The relaxed RuOI2 is taken as the singlet in every method. The methods disagree on the spin of RuI2⁺: the quartet is lower in ωB97M-V, by up to 0.16 eV. The relaxed RuI2⁺ is taken as the sextet in every method. Its own record has more doubts.", "ωB97M-V": 13.26, "PBE0-D3(BJ)": 12.95, "r²SCAN-D4": 13.27, "B2GP-PLYP-D3(BJ)": 13.62, "CCSD(T)": 13.39}, {"member": "e⁻ + RuO(OH)2 → Ru(OH)2⁺ + O + 2 e⁻ (X = OH, hydroxo)", "note": "The methods disagree on the spin of RuO(OH)2: the singlet is lower in ωB97M-V, by up to 0.05 eV. The relaxed RuO(OH)2 is taken as the triplet in every method. CCSD(T) is unsure, since its triples move it by 0.61 eV for this value. Its own record has more doubts.", "ωB97M-V": 13.15, "PBE0-D3(BJ)": 13.19, "r²SCAN-D4": 13.58, "B2GP-PLYP-D3(BJ)": 13.54, "CCSD(T)": 13.45}], "agreement": {"margin": 0.05, "all methods": {"on_each_member's_sign": {"agree": 6, "disagree": 0}, "on_each_pair's_order": {"agree": 14, "disagree": 1}}, "PBE0-D3(BJ) against ωB97M-V": {"on_each_member's_sign": {"agree": 6, "disagree": 0}, "on_each_pair's_order": {"agree": 14, "disagree": 1}, "mean_difference": -0.0567, "mean_absolute_difference_as_percent_of_the_mean_size": 1.1, "mean_absolute_difference_in_changes_between_members_as_percent_of_their_mean_size": 26.0}, "r²SCAN-D4 against ωB97M-V": {"on_each_member's_sign": {"agree": 6, "disagree": 0}, "on_each_pair's_order": {"agree": 14, "disagree": 1}, "mean_difference": 0.38, "mean_absolute_difference_as_percent_of_the_mean_size": 2.8, "mean_absolute_difference_in_changes_between_members_as_percent_of_their_mean_size": 47.0}, "B2GP-PLYP-D3(BJ) against ωB97M-V": {"on_each_member's_sign": {"agree": 6, "disagree": 0}, "on_each_pair's_order": {"agree": 15, "disagree": 0}, "mean_difference": 0.48, "mean_absolute_difference_as_percent_of_the_mean_size": 3.6, "mean_absolute_difference_in_changes_between_members_as_percent_of_their_mean_size": 11.5}, "CCSD(T) against ωB97M-V": {"on_each_member's_sign": {"agree": 6, "disagree": 0}, "on_each_pair's_order": {"agree": 14, "disagree": 1}, "mean_difference": 0.323, "mean_absolute_difference_as_percent_of_the_mean_size": 2.4, "mean_absolute_difference_in_changes_between_members_as_percent_of_their_mean_size": 16.6}}}, {"quantity": "the threshold at 0 K of dissociative attachment, with the electron on what remains, in eV", "methods_and_checks": ["A threshold is the least energy that an electron has to bring for the parts at rest, with no barrier or resonance calculated, and a negative one means that the step gives out energy. Single points in PySCF, in a triple-zeta basis with diffuse functions (quadruple zeta for CCSD(T)), on ωB97X-D3(BJ) structures, with a shared spin–orbit shift and, unless the value is vertical, zero-point energy. A member may never have been made. Each ion has the lowest form that any start reached. Other isomers weren't searched for, and may lie lower. Thresholds of attachment aren't checked against measurements."], "members": [{"member": "e⁻ + Ru(O)H2 → RuH2⁻ + O (X = H)", "note": "CCSD(T) is unsure, since its triples move it by 0.74 eV for this value.", "ωB97M-V": 3.77, "PBE0-D3(BJ)": 4.07, "r²SCAN-D4": 4.65, "B2GP-PLYP-D3(BJ)": 4.33, "CCSD(T)": 4.07}, {"member": "e⁻ + RuOF2 → RuF2⁻ + O (X = F)", "note": "CCSD(T) is unsure, since its triples move it by 0.96 eV for this value.", "ωB97M-V": 1.98, "PBE0-D3(BJ)": 2.09, "r²SCAN-D4": 2.58, "B2GP-PLYP-D3(BJ)": 2.44, "CCSD(T)": 2.26}, {"member": "e⁻ + RuOCl2 → RuCl2⁻ + O (X = Cl)", "note": "The methods disagree on the spin of RuOCl2: the triplet is lower in r²SCAN-D4, by up to 0.03 eV. The relaxed RuOCl2 is taken as the singlet in every method. ωB97M-V is 0.42 eV from CCSD(T) for this value, so the main value is unsure. Its own record has more doubts.", "ωB97M-V": 1.3, "PBE0-D3(BJ)": 1.57, "r²SCAN-D4": 2.13, "B2GP-PLYP-D3(BJ)": 2.03, "CCSD(T)": 1.72}, {"member": "e⁻ + RuOBr2 → RuBr2⁻ + O (X = Br)", "note": "The methods disagree on the spin of RuOBr2: the triplet is lower in r²SCAN-D4, by up to 0.03 eV. The relaxed RuOBr2 is taken as the singlet in every method. ωB97M-V is 0.46 eV from CCSD(T) for this value, so the main value is unsure. Its own record has more doubts.", "ωB97M-V": 1.19, "PBE0-D3(BJ)": 1.5, "r²SCAN-D4": 2.09, "B2GP-PLYP-D3(BJ)": 2.03, "CCSD(T)": 1.65}, {"member": "e⁻ + RuOI2 → RuI2⁻ + O (X = I)", "note": "The methods disagree on the spin of RuOI2: the triplet is lower in r²SCAN-D4, by up to 0.02 eV. The relaxed RuOI2 is taken as the singlet in every method. ωB97M-V is 0.64 eV from CCSD(T) for this value, so the main value is unsure. Its own record has more doubts.", "ωB97M-V": 1.03, "PBE0-D3(BJ)": 1.42, "r²SCAN-D4": 2.03, "B2GP-PLYP-D3(BJ)": 2.05, "CCSD(T)": 1.67}, {"member": "e⁻ + RuO(OH)2 → Ru(OH)2⁻ + O (X = OH, hydroxo)", "note": "The methods disagree on the spin of RuO(OH)2: the singlet is lower in ωB97M-V, by up to 0.05 eV. The relaxed RuO(OH)2 is taken as the triplet in every method. CCSD(T) is unsure, since its triples move it by 0.73 eV for this value.", "ωB97M-V": 2.91, "PBE0-D3(BJ)": 3.2, "r²SCAN-D4": 3.7, "B2GP-PLYP-D3(BJ)": 3.33, "CCSD(T)": 3.07}], "agreement": {"margin": 0.05, "all methods": {"on_each_member's_sign": {"agree": 6, "disagree": 0}, "on_each_pair's_order": {"agree": 12, "disagree": 0, "too_close_to_tell": 3}}, "PBE0-D3(BJ) against ωB97M-V": {"on_each_member's_sign": {"agree": 6, "disagree": 0}, "on_each_pair's_order": {"agree": 15, "disagree": 0}, "mean_difference": 0.278, "mean_absolute_difference_as_percent_of_the_mean_size": 13.7, "mean_absolute_difference_in_changes_between_members_as_percent_of_their_mean_size": 7.8}, "r²SCAN-D4 against ωB97M-V": {"on_each_member's_sign": {"agree": 6, "disagree": 0}, "on_each_pair's_order": {"agree": 14, "disagree": 0, "too_close_to_tell": 1}, "mean_difference": 0.833, "mean_absolute_difference_as_percent_of_the_mean_size": 41.1, "mean_absolute_difference_in_changes_between_members_as_percent_of_their_mean_size": 12.2}, "B2GP-PLYP-D3(BJ) against ωB97M-V": {"on_each_member's_sign": {"agree": 6, "disagree": 0}, "on_each_pair's_order": {"agree": 12, "disagree": 0, "too_close_to_tell": 3}, "mean_difference": 0.672, "mean_absolute_difference_as_percent_of_the_mean_size": 33.1, "mean_absolute_difference_in_changes_between_members_as_percent_of_their_mean_size": 22.1}, "CCSD(T) against ωB97M-V": {"on_each_member's_sign": {"agree": 6, "disagree": 0}, "on_each_pair's_order": {"agree": 13, "disagree": 0, "too_close_to_tell": 2}, "mean_difference": 0.377, "mean_absolute_difference_as_percent_of_the_mean_size": 18.6, "mean_absolute_difference_in_changes_between_members_as_percent_of_their_mean_size": 15.7}}}]}